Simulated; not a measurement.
{"formula": "Sr3B6O11F2", "space_group": "P2_1", "property": "Seebeck coefficient against doping and temperature", "of": {"carriers": "electrons"}, "method": {"name": "Boltzmann equation at a constant relaxation time, on HSE06's bands with spin–orbit coupling, as our own script fitted them to its levels and r²SCAN's", "program": "The DFT code and BoltzTraP2 26.3.1", "known_error": "In our only tests with gaps over 1 eV in r²SCAN, on three oxides and TiCoSb, whose gaps reach 2.2 eV, it fell short of all 14 measured coefficients, typically by a third. Our checks add no k-points between the lines that a note describes, so a value can occasionally be off by several times what they show, above all where many bands cross near an edge, as in a supercell."}, "notes": ["Each mass is that of one parabolic band with as many electrons and the same conductivity or Seebeck coefficient.", "The values without an axis are for grains of all orientations side by side. In so low a symmetry the axes are the conductivity's principal ones, which are found anew at each doping and temperature.", "While one sign of carrier conducts, the coefficient depends on how the relaxation time changes with energy, and not on its length. The second set of values has scattering in proportion to the density of states, which in doped crystals missed measurements by more, nearly always falling short, and sometimes had the wrong sign.", "The highest power factor is sought among the dopings of 10¹⁷ to 10²¹ per cm³ that give the coefficient the carriers' own sign, and leave the Fermi level within 0.5 eV of the gap.", "Doping only moves the Fermi level in the static crystal's bands, which is crude at 10²¹ per cm³. Phonon drag and polarons are left out, and whether the crystal can be so doped or so heated isn't calculated.", "The remaining notes are on the crystal's structure and ground state.", "The gap in r²SCAN is typically 20 to 30% too narrow, by our tests."], "caution": "Some of these results are doubtful; see the notes after them.", "structure": {"cell": {"a": 6.386, "b": 8.251, "c": 9.391, "beta": 101.55}, "sites": [["Sr", "2a", 0.0192, 0, 0.2369], ["Sr", "2a", 0.4354, 0.6391, 0.4683], ["Sr", "2a", 0.4536, 0.1555, 0.9474], ["B", "2a", 0.0094, 0.3154, 0.4439], ["B", "2a", 0.0698, 0.6382, 0.1436], ["B", "2a", 0.1044, 0.8607, 0.9369], ["B", "2a", 0.1078, 0.0988, 0.6272], ["B", "2a", 0.27, 0.3782, 0.2101], ["B", "2a", 0.3289, 0.8543, 0.7334], ["O", "2a", 0.0135, 0.1935, 0.7277], ["O", "2a", 0.0518, 0.4772, 0.4487], ["O", "2a", 0.0779, 0.0367, 0.9571], ["O", "2a", 0.0881, 0.292, 0.1628], ["O", "2a", 0.136, 0.7843, 0.079], ["O", "2a", 0.1622, 0.2111, 0.5148], ["O", "2a", 0.1809, 0.7518, 0.6281], ["O", "2a", 0.2726, 0.5435, 0.2003], ["O", "2a", 0.2959, 0.8265, 0.8785], ["O", "2a", 0.3075, 0.0237, 0.692], ["O", "2a", 0.4518, 0.295, 0.2727], ["F", "2a", 0.3357, 0.4404, 0.9021], ["F", "2a", 0.3722, 0.9209, 0.3884]], "relaxed_in": "r²SCAN", "starting_structure": "a measured one from the Crystallography Open Database"}, "values": {"net_doping_per_cm3": [1e+18, 1e+19, 1e+20, 1e+21], "seebeck_coefficient_microvolt_per_K": {"300 K": [-427, -234, -80, null], "600 K": [-517, -321, -142, null], "900 K": [-571, -374, -187, null]}, "seebeck_coefficient_with_scattering_by_density_of_states_microvolt_per_K": {"300 K": [-382, -192, -53, null], "600 K": [-469, -274, -101, null], "900 K": [-519, -322, -139, null]}, "seebeck_coefficient_by_axis_microvolt_per_K": {"best conducting": {"300 K": [-428, -235, -81, null], "600 K": [-519, -323, -144, null], "900 K": [-574, -376, -190, null]}, "second": {"300 K": [-427, -234, -80, null], "600 K": [-517, -320, -141, null], "900 K": [-570, -373, -185, null]}, "third": {"300 K": [-427, -234, -80, null], "600 K": [-516, -320, -140, null], "900 K": [-569, -372, -185, null]}}, "conductivity_over_relaxation_time_1e18_per_ohm_m_s": {"300 K": [0.046, 0.46, 4.4, null], "600 K": [0.045, 0.45, 4.3, null], "900 K": [0.043, 0.43, 4.2, null]}, "conductivity_over_relaxation_time_by_axis_1e18_per_ohm_m_s": {"best conducting": {"300 K": [0.053, 0.53, 5.1, null], "600 K": [0.051, 0.51, 5.0, null], "900 K": [0.05, 0.5, 4.8, null]}, "second": {"300 K": [0.044, 0.44, 4.2, null], "600 K": [0.042, 0.42, 4.1, null], "900 K": [0.041, 0.4, 3.9, null]}, "third": {"300 K": [0.042, 0.42, 4.0, null], "600 K": [0.04, 0.4, 3.9, null], "900 K": [0.039, 0.38, 3.7, null]}}, "fermi_level_above_the_conduction_band_bottom_eV": {"300 K": [-0.06, 0.0, 0.12, null], "600 K": [-0.18, -0.06, 0.1, null], "900 K": [-0.32, -0.14, 0.07, null]}, "conductivity_mass_in_electron_masses": {"300 K": [0.61, 0.61, 0.63, null], "600 K": [0.63, 0.63, 0.65, null], "900 K": [0.66, 0.66, 0.68, null]}, "seebeck_mass_in_electron_masses": {"300 K": [0.6, 0.6, 0.6, null], "600 K": [0.6, 0.6, 0.61, null], "900 K": [0.61, 0.61, 0.61, null]}, "highest_power_factor_over_relaxation_time_1e10_W_per_m_K2_s": {"300 K": 3.2, "600 K": 8.7, "900 K": 15}, "doping_at_that_power_factor_per_cm3": {"300 K": 4e+19, "600 K": 1e+20, "900 K": 2e+20}, "seebeck_coefficient_at_that_power_factor_microvolt_per_K": {"300 K": -130, "600 K": -137, "900 K": -139}, "gap_of_these_bands_eV": 7.24}, "ground_state": {"method": "r²SCAN", "program": "dft", "energy_above_hull_meV_per_atom": 0, "magnetic_order": "none"}, "notes_on_the_results": {"notes": ["The bands are r²SCAN's, corrected by a fit to HSE06's own levels at 36 k-points. Near the edges the fit misses a point that is left out of it by about 1 meV, on average.", "The bands have a gap of 7.24 eV, against a gap of 6.08 eV in r²SCAN with spin–orbit coupling.", "Within 0.3 eV of their bottom, the conduction bands have minima at Γ (one valley).", "The sums count the calculated bands' states within 1.2 eV of the band edges, with BoltzTraP2's limit on the Fermi function's argument (fd._FD_XMAX) set to 60. For the second set, our script finds the mean squared velocity at each energy in bins of 0.005 meV, on up to eight randomly shifted k-meshes.", "BoltzTraP2 interpolated the bands from 349 k-points that symmetry leaves distinct, and misses further points near the edges by about 1 meV. The crystal's lattice planes lie up to 9.2 Å apart, so each k-point near a band edge was put on a line of 12 across the zone, at right angles to those planes. As a check, the sums were repeated with lines of half as many, and with a Fourier series that is smoother from one line to the next, each time with other random shifts. That changes the given tables of Seebeck coefficients and conductivities by 5% or less, with a coefficient's size taken as at least 86 μV/K and at most 500.", "A null Seebeck coefficient at one doping is where the Fermi level would lie over 0.5 eV beyond the gap, which wasn't calculated."]}, "run_times": {"this_property": ["r²SCAN+SOC single point with band energies, 6 runs (44 atoms, 24 k-points): from 42 s (bands at 13 k-points) to 1.8 min (bands at 32 k-points) on 16 vCPUs (AMD EPYC), summing to 7.2 min.", "Gaussian-process model of a hybrid's correction to the bands, 3 runs: 1 to 2 s each on 4 vCPUs (Intel Xeon), summing to 4 s.", "HSE06+SOC single point with band energies, 5 runs (44 atoms, 12 k-points, bands at 6 k-points, light settings): 3.5 to 3.9 min each on 32 vCPUs (AMD EPYC), summing to 18 min.", "r²SCAN+SOC single point with band energies, 5 runs (44 atoms, 24 k-points, bands at 53 k-points): 3.3 to 5.8 min each on 16 vCPUs (Intel Xeon), summing to 24 min.", "BoltzTraP2, band interpolation and Boltzmann transport, 3 runs (44 atoms, 34 bands): from 48 s (220 irreducible k-points) to 54 s (349 irreducible k-points) on 4 vCPUs (AMD EPYC), summing to 2.6 min.", "BoltzTraP2, band interpolation and search for valleys (44 atoms, 34 bands, 90 irreducible k-points): 4 s on 4 vCPUs (AMD EPYC).", "Together these used 18 vCPU-hours."]}}